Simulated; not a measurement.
{"formula": "NiV2O6·4H2O", "space_group": "C2/c", "property": "surface energy and band edges", "of": {"face": "(1 0 0)", "termination": "O, with VH at 0.55 Å beneath it as cut"}, "method": {"name": "r²SCAN+U (U = 2.4 eV on Ni and 1 eV on V) on a slab, with HSE06 for the band edges that are marked so", "program": "dft", "known_error": "Magnets with a gap are untested, and on ten faces of other crystals ionisation energies were on average 0.8 eV too low in r²SCAN and 0.4 eV off in HSE06, and up to 1.7 and 1.1 too low. No slab in those tests had a U."}, "notes": ["The slab was started in the crystal's magnetic order, and no other was tried at the face.", "The moments are sizes, for each element's outermost atoms, however deep those lie. Each is within a sphere whose radius is about 0.4 of its atom's shortest bond, so a change in that bond at the face changes the value by that alone.", "The cut breaks 6.1 V–O (2.04 Å) bonds per nm², for the two new faces together.", "With a U, the d or f electrons at a face may have several states, and no other was sought.", "The slab is bare and stoichiometric. A learned potential (PET-OMat) chose its cut and starting positions, from which r²SCAN+U relaxed it, with its middle held. A reconstruction may have been missed.", "The remaining notes are on the crystal's structure and ground state.", "In our tests on oxides of divalent Mn or Ni, the gap in r²SCAN with a U was mostly too narrow, by up to 1.8 eV.", "r²SCAN+U can choose the wrong magnetic order, or give one to a crystal that really has none."], "caution": "Some of these results are doubtful; see the notes after them.", "values": {"surface_energy_J_per_m2": 0.24, "ionisation_energy_eV": 7.2, "electron_affinity_eV": 4.37, "ionisation_energy_hse06_eV": 7.98, "electron_affinity_hse06_eV": 3.98, "gap_at_face_eV": 2.83, "tensile_surface_stress_averaged_over_directions_N_per_m": 1.2, "outer_atoms_move_out_from_slab_middle_A": {"O": 0.23}, "moment_within_spheres_of_topmost_atoms_μB": {"Ni": 1.7}, "their_moment_within_spheres_in_the_crystal_μB": {"Ni": 1.71}}, "structure": {"cell": {"a": 13.422, "b": 9.599, "c": 6.849, "beta": 112.04}, "sites": [["Ni", "4c", 0.25, 0.25, 0], ["V", "8f", 0.1046, 0.0315, 0.1941], ["O", "8f", 0.059, 0.0477, 0.4257], ["O", "8f", 0.1153, 0.3337, 0.7884], ["O", "8f", 0.1269, 0.3954, 0.4157], ["O", "8f", 0.1563, 0.1833, 0.1704], ["O", "8f", 0.2083, 0.0714, 0.8234], ["H", "8f", 0.1018, 0.4296, 0.8197], ["H", "8f", 0.1131, 0.3376, 0.6433], ["H", "8f", 0.1345, 0.326, 0.3177], ["H", "8f", 0.199, 0.43, 0.4939]], "relaxed_in": "r²SCAN+U (U = 2.4 eV on Ni and 1 eV on V)", "starting_structure": "a calculated one from the Materials Project", "slab": {"atoms": 126, "thickness_A": 18.7, "surface_cell": {"a": 6.85, "b": 9.6, "gamma": 90.0}}}, "ground_state": {"method": "r²SCAN+U", "program": "dft", "energy_above_hull_meV_per_atom": 15, "magnetic_order": "antiferromagnetic", "kind_of_order_is_decided_in_this_method": false}, "notes_on_the_results": {"notes": ["The surface stress isn't converged with thickness: a thinner slab gives 1.9 N/m.", "The remaining notes are on the crystal's structure and ground state.", "The magnetic order is undecided, since the lowest states are too close to rank with confidence.", "The gap depends on the order: in r²SCAN+U and on the same k-points, another state, with a net moment of 2.0 μB per formula unit, has a gap that is 0.10 eV narrower."]}, "run_times": {"this_property": ["The learned potential PET-OMat, first guess at the structure, which DFT may not use (42 atoms): 14 s on 4 vCPUs (AMD EPYC).", "The learned potential PET-OMat, screening and relaxations of candidate slabs, 5 runs: from 7.5 min (at most 96 atoms, 1 face) to 18 min (at most 200 atoms, 7 faces) on 16 vCPUs (AMD EPYC), summing to 60 min.", "r²SCAN+U relaxation in a fixed cell, 5 runs (spin-polarised, cell with vacuum): from 48 s (84 atoms, 6 k-points, 5 steps) to 3.1 min (126 atoms, 4 k-points, 10 steps) on 16 vCPUs, summing to 10 min.", "r²SCAN+U single point, 14 runs (spin-polarised): from 13 s (42 atoms, 36 k-points) to 13 min (126 atoms, 56 k-points, cell with vacuum) on 16 vCPUs, summing to 26 min.", "r²SCAN+U single point with band energies, 3 runs (spin-polarised): from 13 s (42 atoms, 3×3×3 k-mesh, bands at 1 k-point) to 4.5 min (126 atoms, 9 k-points, bands at 20 k-points, cell with vacuum) on 16 vCPUs (AMD EPYC), summing to 6.8 min.", "HSE06 single point with band energies (42 atoms, 3×3×3 k-mesh, bands at 4 k-points, spin-polarised): 97 s on 16 vCPUs (AMD EPYC).", "HSE06 single point, 2 runs (84 atoms, 4 k-points, spin-polarised, cell with vacuum): 2.3 to 2.9 min each on 16 vCPUs (AMD EPYC).", "Together these used 29 vCPU-hours.", "These runs were for 4 cuts of its faces together."]}}